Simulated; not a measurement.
{"formula": "Tb3Ru2Ge3", "space_group": "Cmcm", "property": "surface energy and work function", "of": {"face": "(0 1 0)", "termination": "2 Tb, with 2 Ge at 0.42 Å beneath it as cut"}, "method": {"name": "r²SCAN on a slab", "program": "our DFT code", "known_error": "In our r²SCAN tests, work functions were 0.2 eV too low on average and up to 0.7 (37 faces of 16 crystals), and five elements' mean surface energies within 21% of measurement; compounds' are untested."}, "notes": ["The surface stress is rough: in our test on one face of a metal, it went from 0.8 to 1.9 N/m with the mesh and the thickness.", "The cut breaks 16.9 Tb–Ge (3.18 to 3.39 Å), 16.9 Tb–Tb (3.59 to 3.77 Å), 6.7 Tb–Ru (3.22 Å) and 3.4 Ge–Ge (2.80 Å) bonds per nm², for the two new faces together.", "The slab is bare and stoichiometric. A learned potential (PET-OMat) chose its cut and starting positions, from which r²SCAN relaxed it. A reconstruction may have been missed, and no other thickness was tried.", "The remaining notes are on the crystal's structure and ground state.", "Tb is calculated as trivalent, with its 4f electrons held in the core, so their moment and levels are left out. Its PAW file is pslibrary's, regenerated with an added f projector that was set by agreement with VASP."], "values": {"surface_energy_J_per_m2": 1.0, "work_function_eV": 2.91, "tensile_surface_stress_averaged_over_directions_N_per_m": 0.8, "outer_atoms_move_out_from_slab_middle_A": {"Tb": -0.2}}, "structure": {"cell": {"a": 4.248, "b": 10.872, "c": 13.965}, "sites": [["Tb", "4c", 0, 0.1457, 0.25], ["Tb", "8f", 0, 0.4206, 0.1126], ["Ru", "8f", 0, 0.286, 0.5817], ["Ge", "4c", 0, 0.8339, 0.25], ["Ge", "8f", 0, 0.118, 0.0405]], "relaxed_in": "r²SCAN", "starting_structure": "a calculated one from the Materials Project", "slab": {"atoms": 32, "thickness_A": 10.9, "surface_cell": {"a": 4.25, "b": 13.97, "gamma": 90.0}}}, "ground_state": {"method": "r²SCAN", "program": "our DFT code", "energy_above_hull_meV_per_atom": 18, "magnetic_order_without_4f_moments": "none"}, "run_times": {"this_property": ["The learned potential PET-OMat, first guess at the structure, which DFT may not use (16 atoms): 11 s on 4 vCPUs (AMD EPYC).", "The learned potential PET-OMat, screening and relaxations of candidate slabs, 4 runs: from 37 s (at most 112 atoms, 1 face) to 3.3 min (at most 112 atoms, 13 faces) on 16 vCPUs, summing to 5.6 min.", "Our DFT code, r²SCAN relaxation in a fixed cell, 3 runs (cell with vacuum): from 41 s (32 atoms, 27 k-points, 5 steps) to 2.9 min (80 atoms, 12 k-points, 7 steps) on 16 vCPUs (Intel Xeon), summing to 4.3 min.", "Our DFT code, r²SCAN single point, 6 runs: from 35 s (16 atoms, 169 k-points, cell with vacuum) to 2.4 min (80 atoms, 20 k-points, cell with vacuum) on 16 vCPUs (Intel Xeon), summing to 7.5 min.", "Together these used 4.7 vCPU-hours.", "These runs were for 3 cuts of its faces together."]}}